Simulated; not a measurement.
{"formula": "Sc5Co2Cu", "space_group": "I4/mcm", "property": "relaxed structure and formation energy", "method": {"name": "r²SCAN", "program": "dft", "known_error": "On magnetic metals in our tests, it missed measured formation enthalpies by 0.08 eV per atom and volumes by 2% on average. Its competing phases and elements may have used any of our builds. Put on one zero, their energies agreed within 0.13 meV per atom in nine of ten, but about one magnetic run in fifty ended in another state."}, "notes": ["A learned potential took the relaxation's first steps, and DFT finished it. No distortion of lower symmetry was looked for, except any that an order of spins or orbitals brings, so the crystal may be unstable against one.", "The hull is built from a list of measured and predicted phases of these elements, in the same method. Most of those were relaxed by a learned potential and then loosely by DFT, which in a few left the potential's cell as it was.", "In our tests the cohesive energies of 22 transition metals missed by 0.4 eV per atom on average, and a compound carries its elements' errors in proportion.", "The states at the Fermi level are averaged over about 0.1 eV.", "A label such as Sc1 counts that element's sites, in the structure's order.", "The formation energy is relative to hcp Sc (ferromagnetic in r²SCAN, unlike the real metal; the moments lower that metal by about 40 meV per Sc atom), ferromagnetic fcc Co (lower in r²SCAN than its usual form) and fcc Cu.", "Our list of phases has no other structure of this formula, so none was compared.", "r²SCAN puts the magnetic metals Cr, Fe and Co too low in energy beside many of their compounds, so one that has been made can seem unstable, most of all where that element is among its competing phases. In our tests, the formation energies of CoSb, Co₂P, Zr₂Co, HfCo₂, FeGe, FeSi and Cr₃Si lay about 0.1 to 0.2 eV per atom above measured ones, but those of Pt's alloys with Cr or Fe (CrPt₃, FePt, FePt₃ and Fe₃Pt) lay about as far below."], "caution": "Some of these results are doubtful; see the notes after them.", "structure": {"cell": {"a": 7.094, "c": 11.634}, "sites": [["Sc", "4c", 0, 0, 0], ["Sc", "16l", 0.1587, 0.6587, 0.1399], ["Co", "8h", 0.3633, 0.8633, 0], ["Cu", "4a", 0, 0, 0.25]], "relaxed_in": "r²SCAN", "before_relaxation": {"source": "a calculated one from the Alexandria database", "space_group": "I4/mcm", "cell": {"a": 7.021, "c": 12.036}, "sites": [["Sc", "4c", 0, 0, 0], ["Sc", "16l", 0.1616, 0.6616, 0.1392], ["Co", "8h", 0.3652, 0.8652, 0], ["Cu", "4a", 0, 0, 0.25]]}}, "values": {"formation_energy_eV_per_atom": -0.153, "energy_above_hull_meV_per_atom": 72, "cohesive_energy_eV_per_atom": 4.34, "band_gap_eV": 0.0, "states_at_fermi_level_per_eV_per_atom": 0.83, "unenhanced_sommerfeld_coefficient_mJ_per_K2_per_mol_of_atoms": 1.96, "density_g_per_cm3": 4.61, "volume_Å3_per_atom": 18.29, "magnetic_order": "ferromagnetic", "kind_of_order_is_decided_in_this_method": true, "net_moment_μB_per_formula_unit": 0.43, "dimensions_of_bonding": 3, "is_polar": false, "nearest_neighbours_Å": {"Sc–Co": 2.62, "Sc–Cu": 2.91}, "neighbours": {"Sc1": "4 Co at 2.75 Å, 2 Cu at 2.91 Å and 8 Sc at 3.13 Å", "Sc2": "3 Co (1 at 2.62 and 2 at 2.66 Å), 2 Cu at 2.96 Å and 7 Sc at 3.13 to 3.41 Å", "Co": "8 Sc (2 at 2.62, 4 at 2.66 and 2 at 2.75 Å) and 1 Co at 2.74 Å", "Cu": "10 Sc (2 at 2.91 and 8 at 2.96 Å)"}, "lowest_mixture_of_other_formulas": [{"formula": "ScCo", "space_group": "Pm-3m", "share_of_atoms": 0.5, "formation_energy_eV_per_atom": -0.295, "structure_is_from": "the Materials Project"}, {"formula": "Sc2Cu", "space_group": "Pnma", "share_of_atoms": 0.375, "formation_energy_eV_per_atom": -0.205, "structure_is_by_analogy": true}, {"formula": "Sc", "share_of_atoms": 0.125}], "energy_above_that_mixture_meV_per_atom": 72}, "notes_on_the_results": {"notes": ["The relaxed crystal is itself among the listed phases, one from Alexandria.", "DFT often gives a metal weak moments that the real one lacks, so this one's may not be real."]}, "run_times": {"relaxation_and_ground_state": ["The learned potential PET-OMat, first guess at the structure, which DFT may not use (16 atoms): 8 s on 4 vCPUs (AMD EPYC).", "r²SCAN single point, 3 runs (16 atoms): from 11 s (144 k-points, light settings) to 43 s (144 k-points, spin-polarised, light settings) on 4 vCPUs, summing to 78 s.", "r²SCAN single point, 5 runs (spin-polarised): from 29 s (16 atoms, 300 k-points) to 61 s (32 atoms, 150 k-points) on 16 vCPUs (AMD EPYC), summing to 3.5 min.", "r²SCAN relaxation (16 atoms, 128 k-points, spin-polarised, 5 steps): 32 s on 16 vCPUs (AMD EPYC).", "r²SCAN single point, 6 runs (spin-polarised, light settings): from 41 s to 4.3 min (both of those: 16 atoms, 144 k-points) on 16 vCPUs, summing to 15 min.", "r²SCAN single point with band energies (16 atoms, 300 k-points, bands at 90 k-points, spin-polarised): 42 s on 16 vCPUs (Intel Xeon).", "Together these used 5.4 vCPU-hours."]}}